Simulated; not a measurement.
{"material": "amorphous Si₈₀B₂₀ oxynitride with 80% N", "nominal_atomic_percent": {"B": 8.48, "N": 46.06, "O": 11.52, "Si": 33.94}, "how_its_cells_were_made": "The learned potential PET-MAD-S 1.6 cooled 6 melts of about 99 atoms (starting temperature 3800 to 4300 K) at 110 to 120 K/ps, with its pressure corrected to DFT's, to 45% of their starting temperature, and then to 300 K in a few ps. VASP, in r²SCAN+rVV10 without spin, then relaxed each glass's atoms and volume at 0 K. Springs kept the hot anions from pairing. So fast a quench leaves more disorder than a real glass has, and the composition may really crystallise or unmix.", "cell": "Number 3 of 6. One cell's values scatter about the glass's.", "atoms_in_the_cell": {"B": 8, "N": 46, "O": 11, "Si": 34}, "structure": {"method": "A learned potential's quench, last relaxed in r²SCAN+rVV10 by our DFT code.", "cubic_cell_side_angstrom": 10.203, "positions_angstrom": {"B": [[0.66, 5.2, 6.53], [4.38, 3.28, 10.17], [8.75, 8.97, 8.42], [7.51, 3.22, 2.24], [0.44, 5.94, 2.14], [0.62, 8.81, 4.77], [0.6, 0.75, 1.36], [5.94, 2.03, 3.68]], "N": [[2.79, 1.97, 4.9], [8.6, 7.94, 7.44], [0.21, 3.04, 4.11], [4.16, 2.64, 7.11], [7.94, 3.64, 4.88], [9.47, 8.17, 4.57], [0.92, 9.2, 6.25], [7.93, 0.95, 0.11], [4.35, 7.94, 4.61], [6.62, 4.18, 7.12], [4.46, 6.03, 2.54], [0.56, 1.86, 0.43], [6.95, 7.05, 3.54], [6.82, 4.46, 2.29], [5.7, 1.42, 4.98], [8.27, 8.57, 9.73], [3.17, 7.54, 7.25], [1.72, 8.91, 3.82], [8.92, 2.72, 8.84], [1.83, 4.35, 6.11], [8.49, 0.92, 4.82], [4.73, 7.0, 9.84], [1.54, 3.38, 8.43], [9.44, 5.55, 2.88], [7.78, 6.2, 6.06], [1.62, 0.61, 8.44], [1.25, 8.14, 8.97], [5.41, 5.11, 4.6], [9.14, 0.07, 7.96], [0.2, 2.03, 6.43], [4.16, 4.35, 1.01], [1.18, 4.64, 1.88], [7.84, 9.49, 2.51], [6.77, 1.34, 7.42], [0.66, 6.62, 6.43], [8.86, 3.22, 1.66], [5.54, 7.59, 7.27], [7.11, 1.95, 2.79], [6.99, 9.05, 5.45], [1.44, 9.85, 1.01], [3.8, 9.95, 5.92], [9.65, 4.63, 7.1], [0.76, 7.25, 1.61], [3.35, 8.03, 1.46], [4.83, 2.78, 3.12], [3.15, 2.55, 0.0]], "O": [[5.51, 3.06, 9.4], [9.94, 0.78, 2.45], [5.88, 9.33, 0.67], [3.78, 0.26, 3.14], [3.66, 9.59, 9.51], [3.87, 5.1, 8.01], [7.57, 5.82, 8.89], [9.88, 6.15, 9.69], [2.31, 2.48, 2.4], [7.78, 6.7, 1.11], [2.39, 5.92, 0.01]], "Si": [[3.81, 6.26, 0.95], [1.43, 2.89, 5.27], [1.53, 7.87, 7.24], [4.13, 1.43, 5.87], [2.92, 3.91, 7.43], [4.32, 8.35, 6.29], [6.78, 4.65, 5.43], [4.49, 8.6, 0.31], [7.82, 8.46, 3.92], [3.38, 9.34, 4.27], [10.03, 3.93, 2.7], [4.33, 6.68, 8.21], [7.06, 7.77, 6.64], [1.82, 8.51, 2.07], [10.18, 3.2, 7.79], [9.12, 2.26, 0.31], [5.76, 2.85, 7.77], [2.02, 9.57, 9.57], [1.07, 6.87, 10.14], [2.51, 3.67, 1.29], [7.77, 5.9, 2.51], [5.13, 4.44, 2.71], [7.01, 0.59, 5.75], [9.08, 2.52, 5.08], [1.78, 2.02, 9.41], [0.44, 0.38, 7.17], [3.44, 1.86, 3.31], [8.4, 0.8, 3.07], [8.0, 5.13, 7.5], [5.24, 6.67, 3.89], [9.32, 7.24, 6.02], [7.49, 9.58, 0.77], [8.39, 6.83, 9.86], [8.05, 1.22, 8.58]]}}, "density": {"method": "The volume that VASP's r²SCAN+rVV10 gave after the learned potential's quench.", "known_error": "It was 4% from the measured density (root mean square) in 45 oxide glasses and dense films.", "g_per_cm3": 2.91}, "thermal_conductivity": {"method": "Calculated by the harmonic theory of Allen and Feldman, in r²SCAN+rVV10 without spin, by our plane-wave PAW DFT code. That relaxed the cell's atoms again at its volume, to 0.003 eV/Å, and found its force constants by perturbation theory, at 500 eV and Γ. They were interpolated to 4×4×4 wavevectors, with the long-ranged forces of the Born charges. A mode's diffusivity sums its couplings to the others by the heat flux, and we gave that sum's delta function a Gaussian's standard deviation of 2 meV, which is four spacings of the lower half of the modes. The modes have Bose–Einstein statistics, and the structure is frozen at every temperature. Anharmonicity, the long free paths of sound waves, any electrons' heat and a film's interfaces are left out.", "known_error": "It usually reads low, and it failed its check on films. For about 55 bulk oxide glasses at room temperature, it gave a median 0.8 of the measured value, and 0.65 to 1.1 for eight in ten. About a quarter of those were measured as diffusivities, which we multiplied by our own heat capacities. For 19 oxide and nitride films the median was 0.8 too, but that range was 0.5 to 1.6, and it predicted the changes between one laboratory's films no better than assuming none. In–Zn and In–Ga–Zn oxides read 0.45 to 0.75, and no oxide of Hf or Zr could be checked. Other temperatures are nearly unchecked, and the cold values can be much lower still, as Si₃N₄'s was at 100 K.", "cautions": ["Some of these results are doubtful; see the notes after them."], "at_300_k_w_per_m_k": 1.32, "along_x_y_and_z_at_300_k_w_per_m_k": [1.34, 1.35, 1.27], "by_temperature_w_per_m_k": {"100 K": 0.472, "150 K": 0.769, "200 K": 1.0, "250 K": 1.18, "300 K": 1.32, "400 K": 1.51, "500 K": 1.63, "600 K": 1.71}, "notes_on_the_results": {"cautions": ["In this cell, halving or doubling the Gaussian changes the value at 100 K by 21%."]}}, "dielectric_response": {"method": "Perturbation theory in r²SCAN+rVV10 by our DFT code, on a shifted 2×2×2 mesh, with the ions' part from the harmonic modes at Γ. One soft mode can dominate that part in a cell.", "known_error": "These weren't themselves checked against measurements. In 356 oxide cells both constants were a median 2% above those of a method in VASP, whose static constant erred by about 25% against measured oxides. That one was 1.6 to 1.8 times too high for five of nine films with much La or Zr, and only 0.4 to 0.6 of the four highest measured constants, those of Nb₂O₅, SrTa₂O₆, LaLuO₃ and a bismuth borate.", "electronic_dielectric_constant": 3.79, "static_dielectric_constant": 7.66, "mean_born_charges_e": {"B": 2.16, "N": -2.36, "O": -1.99, "Si": 3.32}}, "run_times": ["r²SCAN+rVV10 relaxation, perturbation theory with a field and Allen–Feldman sums in our DFT code (99 atoms): 339 s on 16 vCPUs (AMD EPYC)."]}